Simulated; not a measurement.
{"formula": "TlVF2", "space_group": "R-3m", "property": "magnetocrystalline anisotropy and orbital moments", "method": {"name": "r²SCAN with spin–orbit coupling, by second variation with a local stand-in for r²SCAN's exchange–correlation kernel in the spins' response", "program": "dft", "known_error": "On 20 ferromagnetic metals in our tests, given their measured structures and orders, it had the measured easy direction for 15 and the anisotropy constant within a factor of two for 10, but another order can reverse its sign."}, "notes": ["These values belong to the calculated collinear order, which may well not be the real one, and another order would have others.", "The finest k-mesh has 2,160 points, with 90 empty bands and a smearing of 0.1 eV.", "The remaining notes are on the crystal's structure and ground state.", "r²SCAN+U+rVV10 can choose the wrong magnetic order, or give one to a crystal that really has none."], "caution": "The crystal's structure or ground state is in some doubt; see the notes after the results.", "values": {"anisotropy_constant_MJ_per_m3": null}, "structure": {"cell": {"a": 3.263, "c": 24.228}, "sites": [["Tl", "3a", 0, 0, 0], ["V", "3b", 0, 0, 0.5], ["F", "6c", 0, 0, 0.1282]], "relaxed_in": "r²SCAN+U+rVV10 (U = 1 eV on V)", "starting_structure": "a calculated one from the Alexandria database"}, "ground_state": {"method": "r²SCAN+U+rVV10", "program": "dft", "energy_above_hull_meV_per_atom": 195, "magnetic_order": "antiferromagnetic", "kind_of_order_is_decided_in_this_method": false}, "notes_on_the_results": {"notes": ["None of the figures below is given as a value, since it is an oxide or a halide that comes out as a metal, which is often false and then spoils the anisotropy.", "Spin–orbit coupling is added to the collinear state by second variation. In r²SCAN the spin moments within atomic spheres are V ±2.27 μB. This calculation leaves out the U, so its moments and gap differ from the ground state's.", "The easiest direction comes out as c. Spins along a cost 0.062 meV per magnetic atom more, and along [120], the hardest, 0.102. The barrier between the first two is K = 0.133 MJ/m³, to within about 0.001 from the k-points and their smearing. The order has less symmetry than the crystal, and this is for the domain whose spins are reversed by the shortest step along [110] and kept by that along a.", "Orbital moments within atomic spheres, in second variation, with the spins along c and then along a, and positive where parallel to the atom's spin: V −0.029 and −0.025 μB.", "In the calculated order, spins are opposed in 2/3 of the V–V pairs at 3.26 Å. The real crystal's pattern can be another.", "The remaining notes are on the crystal's structure and ground state.", "The crystal's strongest bonds, judged by their lengths, formed layers before its relaxation, and now form a three-dimensional network.", "The magnetic order is undecided, since the lowest states are too close to rank with confidence.", "In its magnetic order, a distortion strains the crystal by up to 0.7% and shifts atoms by up to 0.01 Å, which is averaged out in the structure that is given.", "The crystal comes out as a metal with its U, which suits insulators: a U favours moments, and an order of charges or orbitals that would open a gap can be missed."]}, "run_times": {"this_property": ["r²SCAN single point with force-theorem magnetic anisotropy, 2 runs (8 atoms, 270 k-points, spin-polarised): 41 s and 3.9 min (2,160-point k-mesh for the non-self-consistent bands) on 16 vCPUs (Intel Xeon).", "pymatgen, Ewald sums of magnetic dipoles: 1 s on 4 vCPUs (AMD EPYC).", "Together these used 74 vCPU-minutes."]}}